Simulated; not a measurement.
{"formula": "TiWZn", "space_group": "P4/nmm", "property": "relaxed structure and formation energy", "method": {"name": "r²SCAN", "program": "dft", "known_error": "On alloys and other crystals with few anions or none in our tests, it missed measured formation enthalpies by 0.05 eV per atom and volumes by 1.5% on average. Its competing phases and elements may have used any of our builds. Put on one zero, their energies agreed within 0.13 meV per atom in nine of ten, but about one magnetic run in fifty ended in another state."}, "notes": ["The values with spin–orbit coupling rest on a further run, with no atom moved. All the others leave it out.", "The hull is built from a list of measured and predicted phases of these elements, in the same method. Most of those were relaxed by a learned potential and then loosely by DFT, which in a few left the potential's cell as it was.", "In our tests the cohesive energies of 22 transition metals missed by 0.4 eV per atom on average, and a compound carries its elements' errors in proportion.", "The states at the Fermi level are averaged over about 0.1 eV.", "The formation energy is relative to ω-Ti (lower in r²SCAN than its usual form), bcc W and hcp Zn.", "Our list of phases has no other structure of this formula, so none was compared."], "values": {"formation_energy_eV_per_atom": -0.061, "energy_above_hull_meV_per_atom": 135, "cohesive_energy_eV_per_atom": 4.77, "band_gap_eV": 0.0, "states_at_fermi_level_per_eV_per_atom": 0.68, "unenhanced_sommerfeld_coefficient_mJ_per_K2_per_mol_of_atoms": 1.6, "density_g_per_cm3": 10.49, "volume_Å3_per_atom": 15.67, "magnetic_order": "none", "formation_energy_with_spin_orbit_eV_per_atom": -0.052, "band_gap_with_spin_orbit_eV": 0.0, "states_at_fermi_level_with_spin_orbit_per_eV_per_atom": 0.72, "dimensions_of_bonding": 3, "is_polar": false, "nearest_neighbours_Å": {"Zn–Zn": 2.61, "W–W": 2.7, "Ti–W": 2.72}, "neighbours": {"Ti": "5 W (4 at 2.72 and 1 at 3.12 Å), 5 Zn (4 at 2.82 and 1 at 3.11 Å) and 4 Ti at 3.14 Å", "W": "8 W (4 at 2.70 and 4 at 3.14 Å) and 5 Ti (4 at 2.72 and 1 at 3.12 Å)", "Zn": "8 Zn (4 at 2.61 and 4 at 3.14 Å) and 5 Ti (4 at 2.82 and 1 at 3.11 Å)"}, "shortest_distances_of_other_pairs_Å": {"W–Zn": 3.31}, "lowest_mixture_of_other_formulas": [{"formula": "TiW4", "space_group": "R-3m", "share_of_atoms": 0.417, "formation_energy_eV_per_atom": -0.085, "structure_is_from": "our own calculations"}, {"formula": "TiZn", "space_group": "P4/mmm", "share_of_atoms": 0.333, "formation_energy_eV_per_atom": -0.263, "structure_is_by_analogy": true}, {"formula": "TiZn2", "space_group": "P6_3/mmc", "share_of_atoms": 0.25, "formation_energy_eV_per_atom": -0.29, "structure_is_from": "the Materials Project"}], "energy_above_that_mixture_meV_per_atom": 135}, "structure": {"origin_choice": 2, "cell": {"a": 3.138, "c": 9.548}, "sites": [["Ti", "2c", 0.25, 0.25, 0.2458], ["W", "2c", 0.25, 0.25, 0.9192], ["Zn", "2c", 0.25, 0.25, 0.572]], "relaxed_in": "r²SCAN", "before_relaxation": {"source": "a calculated one from the Alexandria database", "space_group": "P4/nmm", "origin_choice": 2, "cell": {"a": 3.15, "c": 9.677}, "sites": [["Ti", "2c", 0.25, 0.25, 0.2446], ["W", "2c", 0.25, 0.25, 0.9194], ["Zn", "2c", 0.25, 0.25, 0.5738]]}}, "notes_on_the_results": {"notes": ["DFT reaches this structure both by itself and after a learned potential has taken the relaxation's first steps. No distortion of lower symmetry was looked for, except any that an order of spins or orbitals brings, so the crystal may be unstable against one.", "No lower state came from starting with parallel or opposed spins."]}, "run_times": {"relaxation_and_ground_state": ["The learned potential PET-MAD, first guess at the structure, which DFT may not use (6 atoms): 10 s on 4 vCPUs (Intel Xeon).", "r²SCAN single point, 12 runs: from 5 s (6 atoms, 384 k-points, light settings) to 40 s (12 atoms, 192 k-points, spin-polarised, light settings) on 4 vCPUs (Intel Xeon), summing to 3.2 min.", "r²SCAN single point (12 atoms, 192 k-points, spin-polarised, light settings): 7 s on 16 vCPUs (AMD EPYC).", "r²SCAN relaxation, 2 runs (6 atoms, 384 k-points, spin-polarised, 9 steps): 14 to 30 s each on 16 vCPUs (Intel Xeon).", "r²SCAN relaxation, 2 runs (6 atoms, 5 steps): 12 s (144 k-points) and 15 s (392 k-points) on 4 vCPUs (Intel Xeon).", "r²SCAN single point with band energies (6 atoms, 486 k-points, bands at 234 k-points): 23 s on 4 vCPUs (Intel Xeon).", "r²SCAN single point with density of states (6 atoms, 243 k-points, 1,944-point k-mesh for the density of states): 13 s on 4 vCPUs (Intel Xeon).", "r²SCAN+SOC single point with density of states (6 atoms, 243 k-points, 1,944-point k-mesh for the density of states): 8 s on 16 vCPUs (AMD EPYC).", "Together these used 33 vCPU-minutes."]}}